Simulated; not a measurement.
{"property": "formation energy and charge levels of a defect in a 2D semiconductor or insulator", "host": "monolayer HfS₂ (1T)", "formula": "HfS2", "defect": "Pd on a site of S", "symbol": "Pd_S", "series": ["Atoms on a site of S, in monolayer HfS₂, with what is put in changing", "Monolayers with Pd on the site of an anion, with the host changing"], "method": "Plane-wave PAW DFT in our DFT code, on a free-standing monolayer that repeats only in its plane, with no symmetry and no vibrations. r²SCAN+rVV10 made 56 rough relaxations in a cell of 36 sites at one k-point, from different sites, remade bonds, random moves and net spins, and from the lowest neutral shapes among 120 relaxations in a learned potential. The search had no starts from the learned potential PET-MAD. In 3,051 other cases its starts gave a neutral form over 0.1 eV (4% of a typical gap) below the other first starts' in 1.0%, and such a form of another defect in 2.4%. That test covered only neutral states. r²SCAN+rVV10 relaxed the lowest few at each charge in the main cell of 108 sites at Γ, and HSE06, which has no dispersion here, relaxed the lowest few of those, and each charge's shape at the next. r²SCAN+rVV10 also tried HSE06's lowest. rev-vdW-DF2 relaxed only r²SCAN+rVV10's lowest, or failing that HSE06's. Each of these three functionals has its own lattice, which is held. Forces were brought under 0.025 eV/Å. The charges from −2 to +2 were tried. The screened hybrid is a single point on HSE06's structure. It is r²SCAN with a share of exact exchange that follows the sheet's calculated screening, from 10% at short range to 100% at long range. Spin–orbit coupling is only in the values that name it, which are single points with any moment along the normal. Each listed charge's lowest state in the main cell was tested by our DFT code's search for lower electronic states. A charged cell is corrected to a lone defect by our own form of the dielectric-slab correction (after Komsa and others, Phys. Rev. X 4, 031044), with r²SCAN+rVV10's static polarisabilities and the far atoms' potentials.", "lab_check_and_known_error": "This kind missed its lab check for levels, sites and ionisation energies, and passed it for the type of doping. The levels were measured by tunnelling in Mo and W dichalcogenides on substrates, while these sheets are free, and are themselves uncertain by 0.1 to 0.35 eV. With spin–orbit shifts added, HSE06's one-electron levels missed 21 measured depths by 0.30 eV on average (14% of the gap, against a mark of 10%), mostly by being shallower, and ordered 87% of clearly different pairs rightly. Its charge transition levels missed 12 by 0.29 eV (15%), the screened hybrid's by 0.27 (14%), and both ordered only 55% rightly. HSE06 had the measured type of doping in 24 of 26 cases, and the site, shape or spin in 10 of 14, some of them measured on thicker crystals, and two hosts' ionisation energies missed by 3% on average. Before doubtful measurements were set aside those were 25 of 29, 10 of 15 and, for three hosts, 6%. No formation energy was checked against a measurement. In r²SCAN+rVV10, and mostly in Mo and W dichalcogenides, a cell about twice as large moved formation energies and levels by 0.02 eV on average (under 1% of the mean energy or gap), though a shallow carrier's can move by 0.2. In that functional VASP repeated 49 formation energies to 0.02 eV on average (0.7% of their mean size), and 99 levels to under 0.01 eV (0.3% of the gap). In 59 cases from across this kind, a search with three times the starts found an HSE06 state that was over 0.1 eV lower (4% of a typical gap) at 10 of 195 charges, by up to 0.85 eV, though at none in a Mo or W dichalcogenide.", "definitions": "A defect counts as named while its guests stay near their sites and no other atom leaves its own by most of a bond. Other defects of the same atoms, such as swaps, weren't searched in full. Charge transition levels are thermodynamic, between the lowest shapes and spins found at each charge, and include the weakly screened energy of charging a sheet in vacuum. Of the band gaps, only the screened hybrid's and G₀W₀'s have that energy too, so a level just beyond another method's edge (a negative depth) can be inside a free sheet's gap. The screened hybrid's depths can be a few tenths of an eV too large, as its gap is mostly wider than G₀W₀'s and lacks spin–orbit coupling. A substrate or a dielectric would narrow the gap, and make donors and acceptors shallower. A carrier spreads over the cell if its mean weight on the outer half of the atoms is over 60% of that on all. A charge that is only such a carrier isn't counted, and a method that doesn't hold a charge has no value for its levels. A defect that is positive at mid-gap acts as a donor, and one that is negative as an acceptor, while a neutral one may still be a deep trap. There two charges are given where a level lies within 0.1 eV, and a neutral defect's spread carrier counts as given up. The screening length is 2π times the in-plane polarisability. One-electron levels are Kohn–Sham eigenvalues above that method's valence band, aligned by the far atoms with no charge correction. They're among the ten bands on either side of the last filled one, less those that spread over the cell. Without spin or spin–orbit coupling each holds two electrons. HSE06's solid reservoirs have r²SCAN+rVV10's cells, which are scaled to its own minimum unless they hold layers, chains or molecules. In a limit that is rich in one of the host's elements, the monolayer sets the other's, and no further compound is considered. A method in which the monolayer is unstable against its elements has no such limits. Heights count from the bent sheet, and nearest atoms are in Å from the defect's middle, with z along the normal. Moments are Hirshfeld's. A small v is a vacancy.", "notes": ["HSE06 suits metals poorly, so its formation energies that rest on metallic Pd are less sure, though the levels don't rest on that. In HSE06, r²SCAN+rVV10 and rev-vdW-DF2 that metal has a cohesion of about 3.0, 4.4 and 4.0 eV an atom.", "At the charge -1, r²SCAN+rVV10 didn't hold a further electron at the defect.", "At the charge -2, r²SCAN+rVV10 didn't hold a further electron at the defect."], "host_values": {"lattice_constants_Å": {"HSE06": [3.649], "r²SCAN+rVV10": [3.633], "rev-vdW-DF2": [3.629]}, "bonds_in_HSE06_Å": {"Hf–S": [2.55]}, "band_gap_eV": {"HSE06": 2.18, "screened hybrid": 3.05, "r²SCAN+rVV10": 1.63, "rev-vdW-DF2": 1.22, "r²SCAN+rVV10 with spin–orbit coupling": 1.56, "G₀W₀ from r²SCAN, on HSE06's structure": 3.04}, "valence_band_from_the_vacuum_eV": {"HSE06": -7.06, "screened hybrid": -7.5, "r²SCAN+rVV10": -6.71, "rev-vdW-DF2": -6.52, "r²SCAN+rVV10 with spin–orbit coupling": -6.64}, "static_screening_length_in_r²SCAN+rVV10_Å": 101.8, "carriers_trapped_by_the_perfect_sheet": {"about": "In the same cells and methods, the sheet with no defect was searched for a pair of holes or of electrons that traps itself, from joined atoms and broken bonds, and in HSE06 for a single carrier, from a few distortions. A positive depth means that they are lower trapped than in the band, and a negative one that the state is metastable. No barrier to trapping was calculated, and none of this was checked against a measurement.", "states": [{"carriers": "two holes", "structure_in_HSE06": "Of the host's atoms, these have drawn together: S–S from 3.65 to 2.09 Å. Of the host's atoms, these have drawn apart: Hf–S from 2.55 to 3.66 Å (×2). The sheet bends by 0.2 Å across the cell.", "transition": "(+2/0)", "above_the_valence_band_eV": {"HSE06": -0.27, "screened hybrid": 0.06, "r²SCAN+rVV10": -0.7}}]}, "formation_energy_eV_per_formula_unit": {"HSE06": -5.32, "r²SCAN+rVV10": -5.21, "rev-vdW-DF2": -4.72}}, "formation_energy_when_neutral_eV": {"from fcc Pd and α-S": {"HSE06": 2.67, "r²SCAN+rVV10": 3.11, "rev-vdW-DF2": 2.72}, "on the two limits": "They are lower bounds, since a guest's own compounds with the host's elements may form first, which can raise them by several eV.", "Hf-rich, with Pd from fcc Pd": {"HSE06": 0.01, "r²SCAN+rVV10": 0.5, "rev-vdW-DF2": 0.37}, "S-rich, with Pd from fcc Pd": {"HSE06": 2.67, "r²SCAN+rVV10": 3.11, "rev-vdW-DF2": 2.72}}, "charge_with_the_Fermi_level_at_mid_gap": {"HSE06": "0", "screened hybrid": "0", "r²SCAN+rVV10": "0", "rev-vdW-DF2": "0"}, "charges_stable_within_the_gap": {"HSE06": [2, 0], "screened hybrid": [2, 0]}, "charge_transition_levels": [{"transition": "(+2/+1)", "from_the_vacuum_eV": {"HSE06": -6.29, "screened hybrid": -6.39, "r²SCAN+rVV10": -6.5, "rev-vdW-DF2": -6.53, "r²SCAN+rVV10 with spin–orbit coupling": -6.49}, "above_the_valence_band_eV": {"HSE06": 0.76, "screened hybrid": 1.11, "r²SCAN+rVV10": 0.21, "rev-vdW-DF2": -0.01, "r²SCAN+rVV10 with spin–orbit coupling": 0.15}, "below_the_conduction_band_eV": {"HSE06": 1.42, "screened hybrid": 1.95, "r²SCAN+rVV10": 1.41, "rev-vdW-DF2": 1.24, "r²SCAN+rVV10 with spin–orbit coupling": 1.41}, "notes_on_the_results": {"caution": ["In HSE06 the charge +1 is never the lowest (negative U)."]}}, {"transition": "(+1/0)", "from_the_vacuum_eV": {"HSE06": -6.4, "screened hybrid": -6.5, "r²SCAN+rVV10": -6.48, "rev-vdW-DF2": -6.53, "r²SCAN+rVV10 with spin–orbit coupling": -6.48}, "above_the_valence_band_eV": {"HSE06": 0.65, "screened hybrid": 0.99, "r²SCAN+rVV10": 0.23, "rev-vdW-DF2": -0.01, "r²SCAN+rVV10 with spin–orbit coupling": 0.16}, "below_the_conduction_band_eV": {"HSE06": 1.53, "screened hybrid": 2.06, "r²SCAN+rVV10": 1.4, "rev-vdW-DF2": 1.23, "r²SCAN+rVV10 with spin–orbit coupling": 1.41}, "notes_on_the_results": {"caution": ["In HSE06 the charge +1 is never the lowest (negative U)."]}}, {"transition": "(+2/0)", "from_the_vacuum_eV": {"HSE06": -6.35, "screened hybrid": -6.45, "r²SCAN+rVV10": -6.49, "rev-vdW-DF2": -6.53, "r²SCAN+rVV10 with spin–orbit coupling": -6.49}, "above_the_valence_band_eV": {"HSE06": 0.71, "screened hybrid": 1.05, "r²SCAN+rVV10": 0.22, "rev-vdW-DF2": -0.01, "r²SCAN+rVV10 with spin–orbit coupling": 0.15}, "below_the_conduction_band_eV": {"HSE06": 1.47, "screened hybrid": 2.0, "r²SCAN+rVV10": 1.41, "rev-vdW-DF2": 1.23, "r²SCAN+rVV10 with spin–orbit coupling": 1.41}}], "agreement_of_the_methods": "HSE06, r²SCAN+rVV10 and rev-vdW-DF2 agree on the sign of the formation energy from the elements, and span 0.44 eV, or 14% of the largest. HSE06, screened hybrid, r²SCAN+rVV10 and rev-vdW-DF2 agree on its charge at mid-gap. From the vacuum, the 4 functionals' (+2/+1) levels span 0.24 eV, or 11% of HSE06's gap. From the vacuum, the 4 functionals' (+1/0) levels span 0.13 eV, or 6% of HSE06's gap. From the vacuum, the 4 functionals' (+2/0) levels span 0.18 eV, or 8% of HSE06's gap.", "states": [{"charge": 2, "method": "HSE06", "net_spin_μB": 0, "structure": "One Pd lies 1.30 Å from the sheet's middle plane, with 3 S at 2.50 Å and 3 Hf at 2.71 (×2) and 2.89 Å. A site of S is empty, and around it Hf–Hf is 4.13 (×2) and 4.40 Å, against 3.65 Å in the perfect sheet. The sheet bends by 0.1 Å across the cell.", "Bader_charges_e": ["Pd -0.14"], "one_electron_levels_in_the_gap_eV": {"HSE06": ["2.09: empty, 51% on Hf, 37% on S, 12% on Pd"], "r²SCAN+rVV10 with spin–orbit coupling": ["1.43 (×2): empty"]}, "charge_correction_eV": 1.94, "nearest_atoms": ["Pd -0.68 -0.39 1.22", "S -1.01 -2.87 1.39", "S -2.99 0.56 1.39", "S -1.04 -0.60 -1.26", "Hf 0.81 -2.07 -0.31", "Hf -1.39 1.74 -0.31", "Hf -2.98 -1.72 0.09", "Hf 2.73 1.58 -0.40", "S 4.22 0.43 1.24", "S 2.48 3.44 1.24", "S 0.65 2.48 -1.54", "S 2.47 -0.67 -1.54", "S -1.16 3.56 1.30", "S 2.51 -2.79 1.30"]}, {"charge": 1, "method": "HSE06", "net_spin_μB": 1, "structure": "One Pd lies 0.12 Å outwards from a site of S, with 3 Hf at 2.78 Å. The sheet bends by 0.2 Å across the cell.", "largest_moments_μB": ["Pd 0.27", "Hf 0.11", "Hf 0.11", "Hf 0.11"], "Bader_charges_e": ["Pd -0.45"], "one_electron_levels_in_the_gap_eV": {"HSE06": ["0.34: up, filled, 45% on S, 30% on Pd, 25% on Hf", "1.29: down, empty, 36% on Pd, 32% on Hf, 32% on S"], "r²SCAN+rVV10 with spin–orbit coupling": ["0.05: filled", "0.54: empty"]}, "charge_correction_eV": 0.5, "nearest_atoms": ["Pd 0.00 0.00 1.34", "Hf 1.88 1.08 -0.39", "Hf -1.90 1.08 -0.38", "Hf -0.01 -2.20 -0.37", "S 1.76 3.03 1.24", "S 3.51 0.00 1.24", "S -1.78 3.03 1.24", "S 1.74 -3.07 1.24", "S -3.53 0.00 1.23", "S -1.76 -3.07 1.24", "S -0.01 2.13 -1.70", "S 1.84 -1.08 -1.70", "S -1.86 -1.08 -1.69"]}, {"charge": 0, "method": "HSE06", "net_spin_μB": 0, "structure": "One Pd lies 0.17 Å outwards from a site of S, with 3 Hf at 2.68 Å.", "Bader_charges_e": ["Pd -0.83"], "one_electron_levels_in_the_gap_eV": {"HSE06": ["0.44: filled, 39% on S, 34% on Pd, 28% on Hf"], "r²SCAN+rVV10 with spin–orbit coupling": ["0.19 (×2): filled"]}, "nearest_atoms": ["Pd 0.00 0.00 1.49", "Hf -1.81 1.05 -0.18", "Hf 1.80 1.05 -0.20", "Hf -0.01 -2.07 -0.20", "S 1.79 -3.10 1.32", "S 3.58 0.01 1.32", "S -1.80 3.11 1.34", "S -3.59 0.01 1.34", "S -1.80 -3.10 1.32", "S 1.79 3.11 1.33", "S -0.01 2.15 -1.59", "S -1.86 -1.05 -1.60", "S 1.85 -1.06 -1.61"]}], "run_times": ["r²SCAN+rVV10 single point in our DFT code (36 atoms): 14 s on 4 vCPUs (AMD EPYC).", "r²SCAN+rVV10 rough relaxations of the search, up to eight in turn, in our DFT code, 13 runs (36 atoms): 46 to 879 s each on 4 vCPUs (AMD EPYC 9755).", "relaxations with a learned potential, and not DFT (36 atoms): 2 s on one shared H100.", "r²SCAN+rVV10 single point in our DFT code, 5 runs (108 atoms): 43 to 203 s each on 16 vCPUs (AMD EPYC, AMD EPYC 9755).", "r²SCAN+rVV10 relaxation in our DFT code, 6 runs (108 atoms): 134 to 360 s each on 16 vCPUs (AMD EPYC 9755, Intel Xeon 6975P-C).", "HSE06 single point in our DFT code (108 atoms): 17 s on one H200.", "HSE06 relaxation in our DFT code, 5 runs (108 atoms): 13 to 30 s each on one H100.", "HSE06 search for a lower electronic state in our DFT code, 3 runs (108 atoms): 37 to 48 s each on one H100.", "r²SCAN+rVV10 search for a lower electronic state in our DFT code, 3 runs (108 atoms): 404 to 792 s each on 16 vCPUs (AMD EPYC 9755).", "screened hybrid single point in our DFT code (108 atoms): 38 s on one H200.", "screened hybrid single point with a search for a lower electronic state in our DFT code, 3 runs (108 atoms): 48 to 101 s each on one H100.", "rev-vdW-DF2 single point in our DFT code (108 atoms): 30 s on 16 vCPUs (AMD EPYC).", "rev-vdW-DF2 relaxation with a search for a lower electronic state in our DFT code, 3 runs (108 atoms): 129 to 257 s each on 16 vCPUs (AMD EPYC 9755, Intel Xeon 6975P-C).", "r²SCAN+rVV10 spin–orbit single point in our DFT code (108 atoms): 22 s on one H100.", "r²SCAN+rVV10 spin–orbit single point with a search for a lower electronic state in our DFT code, 3 runs (108 atoms): 22 to 39 s each on one H100."]}